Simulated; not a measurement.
{"formula": "TiO2", "space_group": "I4_1/amd", "property": "point defect", "of": {"defect": "interstitial Mg"}, "method": {"name": "DD-RSH-CAM supercell at one k-point, with the atoms relaxed from where r²SCAN left them after a search in PBEsol, and corrected for its size, with r²SCAN's changes of energy in a larger supercell of 144 atoms", "program": "Our DFT code for the hybrid's energies, with VASP 6.6.1 for the search and the defect's orbitals, our DFT code for the band gap and the permittivities, and pydefect 0.10.1 for the correction", "known_error": "This sort of defect wasn't checked systematically, but donors' levels deeper than 0.1 eV were 0.4 eV from measured ones on average, and anion vacancies' 0.2 eV; those tests had no larger supercell and no relaxation in the hybrid. This method failed a later check on impurities of many sorts, though it would have passed without the cases in Ge. It missed 6 of 24 measured levels, and we allowed at most a fifth. With each missed one put at a band edge, it was off by 19% of the gap on average, and a guess of mid-gap by 28%. That leaves out 82 more, which it hadn't settled or hadn't been run for. Of the 17 in hosts other than Ge it missed 3, and was off by 14%, against that guess's 25%. Those checks against measurement, and any on this hybrid's levels in the notes, took its energies from VASP, and weren't repeated with our DFT code's, which are used here."}, "notes": ["Charges from +2 to 0 were calculated, in a supercell of 72 atoms whose images lie 9.6 Å apart. There, at one mean-value k-point, away from Γ, VASP relaxed eight defect structures with PBEsol, and then, with r²SCAN, the best at each charge that the defect held. A relaxation stops, often at its first step in the second functional, once it is predicted to gain under 4 meV more in the first or 8 meV in the second, and that gain is counted. One that runs out of steps may have up to 50 meV left. The size correction (after Kumagai and Oba) uses a static permittivity of 27 to 57 by axis.", "Only its likeliest places were calculated, so a lower one may have been missed. Only the nearest neighbours are listed, so longer bonds may be left out.", "The remaining notes are on the crystal's structure and ground state.", "The gap in r²SCAN is typically 20 to 30% too narrow, by our tests."], "caution": "Some of these results are doubtful; see the notes after them.", "structure": {"origin_choice": 2, "cell": {"a": 3.778, "c": 9.583}, "sites": [["Ti", "4a", 0, 0.75, 0.125], ["O", "8e", 0, 0.25, 0.0823]], "relaxed_in": "r²SCAN", "starting_structure": "a measured one from the Crystallography Open Database"}, "values": {"host_band_gap_eV": 4.66, "stable_charges": [2, 1, 0], "further_charges_may_be_stable": true, "transition_levels": [{"charges": "+2/+1", "above_valence_band_eV": 4.24, "below_conduction_band_eV": 0.42}, {"charges": "+1/0", "above_valence_band_eV": null, "below_conduction_band_eV": null}], "capture_of_a_carrier": {"charge_before": 1, "captures": "hole", "zero_phonon_line_eV": 4.24, "relaxation_energy_eV": 1.03, "mean_phonon_energy_meV": 91, "huang_rhys_factor": 11.4, "classical_barrier_to_nonradiative_capture_eV": 2.48, "emission_peak_if_radiative_eV": 3.2, "emission_width_at_300_K_eV": 0.74}}, "ground_state": {"method": "r²SCAN", "program": "our DFT code", "energy_above_hull_meV_per_atom": 0, "magnetic_order": "none"}, "notes_on_the_results": {"notes": ["VASP then relaxed the perfect cell and two of the defect's structures in DD-RSH-CAM, on the same lattice. The perfect cell's atoms moved by up to 0.02 Å, which gained 0.21 eV, and the defect's structures were given the same moves beforehand. The valence-band top is the perfect cell's highest level, moved by r²SCAN's step from its k-point to the true top. The gap of 4.66 eV is DD-RSH-CAM's by our DFT code on r²SCAN's structure, plus the 0.09 eV by which relaxing widened it at the cell's k-point. DD-RSH-CAM's share of exact exchange falls from 100% at short range to 17% at long range, which is the inverse of the crystal's electronic permittivity, and is half way between at 0.3 Å. Where a band edge is made of d levels whose shell isn't full, DD-RSH-CAM's gap can be far too wide: by 1 to 3 eV in the monoxides from MnO to NiO (Liu et al., 2020, J. Phys.: Condens. Matter 32, 015502). In our tests it is 0.7 eV too wide in TiO₂, whose shell is empty, and in LiCoO₂, whose cobalt has no moment, it is 6.5 eV where HSE06 gives 4.2. Our DFT code then relaxed each of VASP's DD-RSH-CAM supercells further, with its own PAW files, starting from VASP's spins, and sought no other spin. The hybrid's structures, energies and forces, the potentials for its size corrections and the perfect cell's moves, gain and levels are all our DFT code's. VASP's runs give only the shapes and heights of the defect's orbitals, which decide whether a state counts, and the atoms' shares of the spin.", "With r²SCAN, VASP also relaxed the states that are stable or nearly so in a larger supercell, of 144 atoms whose images lie 12.2 Å apart, and corrected them likewise. That changed their energies by −0.03 eV at +2. DD-RSH-CAM wasn't run in that cell, and its energies at those charges are given the same changes.", "As the Fermi level rises through the gap, the defect's charge goes from +2 to +1, then 0. (+2/+1) lies 4.24 eV above the valence-band top and 0.42 eV below the conduction-band bottom. (+1/0) isn't settled: at a charge of 0, a further electron may well be held like the one before it, but this method can't show by how much. It isn't known whether the defect can turn negative.", "Counting from the valence-band top, the study from r²SCAN's energies, in HSE06's gap of 3.6 eV, has (+2/+1) shallow, about 0.017 eV from the conduction-band bottom by a hydrogen-like model; (+1/0) shallow, under 0.01 eV from the conduction-band bottom by a hydrogen-like model.", "At a charge of +2, it has 5 O at 1.91 to 2.15 Å. At a charge of +1, with one unpaired electron and 92% of the atoms' spin on one Ti, it has 5 O at 1.91 to 2.08 Å.", "At a charge of +1 the defect can capture a hole from the valence-band top, which frees 4.24 eV. The atoms then move, by 1.6 amu^½ Å in mass-weighted distance, and give 1.03 eV to phonons, so the emission peaks at 3.20 eV. Of that relaxation, 0.29 eV is the correction for the cell's size, mostly for the ions' polarisation beyond it. The motion and its forces are only those within the cell. By the forces that set off that motion, the phonons' mean energy is 91 meV, and so the Huang–Rhys factor is 11. That makes the band 0.72 eV wide at half its height in the cold, and 0.74 eV at 300 K. The two states' parabolas cross 2.5 eV up, which is the classical barrier to capture without light. Any error in DD-RSH-CAM's gap passes into these energies. Stiff modes rule the phonons' mean energy, so the Huang–Rhys factor is a lower bound. This hybrid's light wasn't checked against measurement.", "The functionals r²SCAN, HSE06 and DD-RSH-CAM agree that this defect can turn positive (a donor level), and that it is stable at a charge of +2, +1 and 0. A level counts here however deep it is, and needn't dope the crystal. Further charges may be stable in each. Of the levels that can be compared, (+2/+1) differs most: r²SCAN, HSE06 and DD-RSH-CAM put it 99%, 99% and 91% of the way up their gaps, and differ by 8% of the gap. In r²SCAN and HSE06 it is taken as shallow, with a hydrogen-like model's depth. Levels that aren't settled in DD-RSH-CAM are left out of this comparison, and the functionals may differ more on those. These results aren't independent: each hybrid starts from r²SCAN's structures and spins and tries no other charge, and r²SCAN takes HSE06's band edges."]}, "run_times": {"this_property": ["Our DFT code, r²SCAN DFPT permittivity and Born charges with their ground state (6 atoms, 200 k-points, further k-points of its own for the field's response): 10 s on 4 vCPUs (AMD EPYC).", "Our DFT code, RPA@r²SCAN dielectric matrix at one q-point with its ground state (6 atoms, 9 k-points, 614 empty bands, 150 eV screening cutoff): 5 s on 4 vCPUs (AMD EPYC).", "Our DFT code, DD-RSH-CAM single point (6 atoms, 147 k-points): 11 s on 16 vCPUs (AMD EPYC).", "Our DFT code, DD-RSH-CAM's screened stand-in single point with band energies (6 atoms, 147 k-points, bands at 5 k-points): 33 s on 16 vCPUs (AMD EPYC).", "Our DFT code, r²SCAN single point (6 atoms, 147 k-points): 3 s on 4 vCPUs (AMD EPYC).", "Our DFT code, HSE06 single point with band energies (6 atoms, 147 k-points, bands at 5 k-points): 23 s on 16 vCPUs (AMD EPYC).", "Our DFT code, r²SCAN single point with band energies (6 atoms, 243 k-points, bands at 4 k-points): 7 s on 4 vCPUs (AMD EPYC).", "Our DFT code, r²SCAN DFPT Γ-point phonons, permittivity and Born charges with their ground state (6 atoms, 200 k-points, further k-points of its own for the field's response): 23 s on 4 vCPUs (Intel Xeon).", "pydefect, finite-size charge corrections, 12 runs: 2 to 3 s each on 4 vCPUs (AMD EPYC), summing to 32 s.", "pydefect, finite-size charge corrections, 3 runs: 2 to 4 s each on 16 vCPUs, summing to 9 s.", "Our DFT code, DD-RSH-CAM single point of a supercell (72 atoms, 1 k-point): 2.4 min on 4 vCPUs (Intel Xeon).", "Our DFT code, DD-RSH-CAM single point of a supercell (73 atoms, 1 k-point): 43 s on 16 vCPUs (Intel Xeon).", "Our DFT code, DD-RSH-CAM further relaxation of a supercell's atoms, 3 runs (1 k-point): from 3.5 min (72 atoms, 2 steps) to 5.9 h (73 atoms, spin-polarised, 7 steps) on 4 vCPUs (Intel Xeon), summing to 6.3 h.", "Its runs, timed or not, include those on the perfect crystal, and the semilocal search for the defect's structures."]}}